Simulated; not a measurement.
{"formula": "CsTmSiS4", "space_group": "P2_12_12_1", "property": "orbital make-up of the electronic states", "method": {"name": "r²SCAN+rVV10, with Löwdin's projections of the states", "program": "our DFT code", "known_error": "In our tests on 61 crystals, our DFT code and VASP agreed within 0.05 eV on a centre and 1 point on a share nine times in ten, but another choice of orbitals often changes a share by 10 to 60% of itself, and typically moves a centre by 0.1 eV, or by 0.3 for an early metal's d and 0.7 for a metal's p."}, "notes": ["Our DFT code projects the states on free atoms' orbitals, made orthogonal by Löwdin's method, and our own script averages over energy, so counts and shares are approximate.", "A shell's centre is the mean energy of the middle 80% of its filled states, over all its element's atoms, and its marks are the means around their 10% and 90% points. Its count includes its share of the bonds, so a formally empty shell has one too.", "Energies are from the valence-band top, and states are counted down to −17 eV. A shell may have gaps between its marks, so its centre is a mean and needn't be a level. Weight in a distant band can pull a mark far out, and the centre too.", "The shares of the highest filled and the lowest empty state are means over any states that are degenerate with them. Those within 0.3 eV can differ, since a flatter band nearby can outweigh that state.", "The rest of the states lies in shells that aren't named, such as most elements' outer s, or in no orbital, as between the atoms. Most metals' empty p shells aren't projected on, so their neighbours' counts and shares take in part of that weight.", "The empty d shell of Cs isn't projected on, so the other atoms' shares take in part of that weight.", "The d shell of Tm is wide enough to take in part of the neighbours' states, so its weight in the filled states can be too high.", "These states are calculated without spin–orbit coupling, which would split Cs 5p.", "The remaining notes are on the crystal's structure and ground state.", "Tm is calculated as trivalent, with its 4f electrons held in the core, so their moment and levels are left out. Its PAW file is pslibrary's, regenerated with an added f projector that was set by agreement with VASP.", "Tm's empty 4f level may really lie below the conduction band, and narrow the gap.", "The gap in r²SCAN+rVV10 is usually too narrow, unless a real 4f level lies inside it."], "values": {"filled_shells": {"Cs 5p": {"electrons_per_atom": 6.0, "centre_eV": -7.38, "lower_mark_eV": -7.5, "upper_mark_eV": -6.9}, "Tm 5d": {"electrons_per_atom": 1.7, "centre_eV": null, "lower_mark_eV": null, "upper_mark_eV": -0.7}, "Si 3p": {"electrons_per_atom": 2.2, "centre_eV": null, "lower_mark_eV": null, "upper_mark_eV": -2.7}, "S 3p": {"electrons_per_atom": 4.8, "centre_eV": -1.84, "lower_mark_eV": -4.5, "upper_mark_eV": -0.4}}, "shares_within_0.3_eV_of_the_valence_band_top_percent": {"S 3p": 94, "Tm 5d": 3, "the rest": 3}, "shares_within_0.3_eV_of_the_conduction_band_bottom_percent": {"Tm 5d": 61, "S 3p": 12, "Si 3p": 4, "the rest": 23}, "shares_of_the_highest_filled_state_percent": {"S 3p": 96, "Tm 5d": 2, "the rest": 2}, "shares_of_the_lowest_empty_state_percent": {"Tm 5d": 60, "S 3p": 14, "Si 3p": 4, "the rest": 22}}, "structure": {"cell": {"a": 6.25, "b": 6.625, "c": 17.516}, "sites": [["Cs", "4a", 0.0009, 0.0104, 0.0309], ["Tm", "4a", 0.2081, 0.5185, 0.7282], ["Si", "4a", 0.2099, 0.0211, 0.3321], ["S", "4a", 0.0578, 0.5158, 0.0958], ["S", "4a", 0.0632, 0.7458, 0.8523], ["S", "4a", 0.1011, 0.2454, 0.8431], ["S", "4a", 0.1039, 0.0787, 0.2194]], "relaxed_in": "r²SCAN+rVV10", "starting_structure": "a measured one from the Crystallography Open Database"}, "ground_state": {"method": "r²SCAN+rVV10", "program": "our DFT code", "energy_above_hull_meV_per_atom": 0, "magnetic_order_without_4f_moments": "none"}, "notes_on_the_results": {"notes": ["Part of Tm 5d lies far down, among the s bands, which pull its lower mark down to −11.9 eV, and can pull its centre too, which comes out at −3.39 eV, so neither is given as a value.", "Part of Si 3p lies far down, among the s bands, which pull its lower mark down to −12.0 eV, and can pull its centre too, which comes out at −6.53 eV, so neither is given as a value.", "The highest energy at which Cs 5p holds most of the states is −7.16 eV, and the next band begins 0.80 eV above that."]}, "run_times": {"this_property": ["Our DFT code, r²SCAN+rVV10 single point with density of states (28 atoms, 48 k-points, 324-point k-mesh for the density of states): 2.6 min on 16 vCPUs (AMD EPYC)."]}}